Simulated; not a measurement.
{"formula": "C6H12Cl4N2O2Sn", "space_group": "P-1", "property": "refractive index and optical absorption", "method": {"name": "r²SCAN+rVV10 by independent particles, moved to HSE06's gap, without excitons, local fields, phonons or spin–orbit coupling", "program": "dft", "known_error": "In our tests on three crystals of molecules or rare-gas atoms the refractive index was 6 to 9% too high, partly because their relaxed cells are denser than the measured ones."}, "notes": ["Local fields, which are strong in a molecule or a molecular ion, would lower the index most along its bonds, and can halve the birefringence, though they hardly changed a carbonate's.", "The onsets rest on HSE06's gap, which is too narrow in such crystals, and leave out excitons, which lower a real edge and so take back much of that error, or reverse it. In our two tests, that gap lay 0.3 and 0.4 eV above the measured edge of absorption.", "If this is a halide perovskite, its gap with the coupling is far too narrow: in our tests by 0.5 eV with germanium, and in static cubic cells by 1.1 to 2.1 with tin and 1.5 with lead.", "Coordinates of k are in the reciprocal axes of the conventional cell.", "The remaining notes are on the crystal's structure and ground state.", "In a crystal of molecules, the gap in r²SCAN+rVV10 was typically 35 to 45% narrower than by G₀W₀ in our tests."], "structure": {"cell": {"a": 7.247, "b": 9.042, "c": 10.298, "alpha": 91.74, "beta": 104.95, "gamma": 97.28}, "sites": [["N", "2i", 0.0429, 0.3521, 0.2512], ["N", "2i", 0.3237, 0.0259, 0.6103], ["H", "2i", 0.0125, 0.2397, 0.2522], ["H", "2i", 0.0596, 0.5901, 0.8024], ["H", "2i", 0.2101, 0.0115, 0.6515], ["H", "2i", 0.2482, 0.8801, 0.0369], ["H", "2i", 0.2772, 0.687, 0.0312], ["H", "2i", 0.3069, 0.2099, 0.3714], ["H", "2i", 0.315, 0.9757, 0.5188], ["H", "2i", 0.3331, 0.6968, 0.5849], ["H", "2i", 0.397, 0.3659, 0.4877], ["H", "2i", 0.3954, 0.5332, 0.6671], ["H", "2i", 0.4052, 0.104, 0.8629], ["H", "2i", 0.4315, 0.2779, 0.7965], ["Sn", "2i", 0.1104, 0.7475, 0.2262], ["C", "2i", 0.2195, 0.4191, 0.3042], ["C", "2i", 0.2969, 0.7878, 0.0963], ["C", "2i", 0.3665, 0.328, 0.3811], ["C", "2i", 0.4445, 0.6503, 0.6575], ["C", "2i", 0.5017, 0.8243, 0.1845], ["C", "2i", 0.4862, 0.1046, 0.6789], ["O", "2i", 0.2706, 0.5568, 0.2977], ["O", "2i", 0.3705, 0.8752, 0.3711], ["Cl", "2i", 0.0109, 0.2879, 0.5792], ["Cl", "2i", 0.0192, 0.0081, 0.8022], ["Cl", "2i", 0.1754, 0.3987, 0.9217], ["Cl", "2i", 0.4678, 0.745, 0.8186]], "relaxed_in": "r²SCAN+rVV10", "starting_structure": "a measured one from the Crystallography Open Database"}, "values": {"refractive_index_at_long_wavelengths": 1.69, "electronic_permittivity": 2.84, "refractive_index_at_589_nm": 1.71, "refractive_index_at_589_nm_by_polarisation": {"at 40° from b": 1.66, "at 33° from c": 1.71, "at 31° from a": 1.76}, "birefringence_at_long_wavelengths": 0.096, "birefringence_at_589_nm": 0.106, "abbe_number": 41, "onset_of_direct_absorption_at_1_per_μm_eV": 5.3, "onset_above_band_gap_eV": 0.15, "onset_of_direct_absorption_at_10_per_μm_eV": 5.35, "direct_absorption_at_589_nm_per_μm": 0, "efficiency_of_an_ideal_solar_cell_0.5_μm_thick_by_direct_absorption_percent": 0.0}, "ground_state": {"method": "r²SCAN+rVV10", "program": "dft", "energy_above_hull_meV_per_atom": 160, "magnetic_order": "none"}, "notes_on_the_results": {"notes": ["Every transition is moved up by 0.84 eV, which makes the least direct gap 5.30 eV, as in HSE06. The band gap in HSE06 is 5.16 eV, and without phonons nothing is absorbed between the two.", "The transition across r²SCAN+rVV10's least direct gap, at a point near k = (−0.37, 0.06, 0.28), is weak: its Kane energy 2|p|²/m is 0.08 eV, as a mean over polarisations. The first transition at that point whose mean Kane energy is 1 eV or more lies 1.89 eV higher. But absorption is strong just above that gap, so the transition across the least direct gap doesn't describe the edge.", "Some polarisation reaches 1 per μm at 5.30 eV, and at 5.69 eV all of them do, a spread of 0.39 eV. The first polarisation lies at 12° from a and the last at 42° from c, 49° apart.", "Up to 12 eV, the mean ε₂, smoothed by 0.1 eV, has peaks of 1.0 at 5.4 eV, 2.8 at 7.7 eV, 2.6 at 9.1 eV and 3.3 at 9.9 eV."]}, "run_times": {"this_property": ["HSE06 single point with band energies (54 atoms, 12 k-points, bands at 7 k-points): 39 s on 32 vCPUs (Intel Xeon).", "r²SCAN+rVV10 single point with independent-particle optics (54 atoms, 36 k-points, 246 bands, k·p interpolation between the k-points): 57 s on 16 vCPUs (Intel Xeon).", "r²SCAN+rVV10 single point with independent-particle optics (54 atoms, 36 k-points, 1 k-point for the optics, 87 empty bands): 38 s on 16 vCPUs (Intel Xeon).", "Together these used 46 vCPU-minutes."]}}